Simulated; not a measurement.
{"formula": "TlV5S8", "space_group": "Cm", "property": "magnetic ordering temperature, exchange couplings and magnons", "method": {"name": "r²SCAN fit to collinear orders' energies, with a classical Monte Carlo", "program": "The DFT code and UppASD 6.0.2", "known_error": "On insulators in our tests, it came within a quarter of the measured ordering temperature for 8 of 17, and was mostly too high."}, "notes": ["The couplings are from the energies of collinear orders, with the relaxed crystal held. 23 runs were made, in cells of up to 28 atoms. The k-meshes have 48 to 96 points.", "In a ferrimagnet the Curie–Weiss temperature describes only the susceptibility far above the transition, and says little about the transition itself.", "The Curie–Weiss temperature is much rougher than an ordering temperature, and can have the wrong sign where couplings compete.", "A coupling's neighbours are the number of such pairs that an atom of its first site has, on average.", "With the same couplings, quantum spins S would have mean-field and Curie–Weiss temperatures (S + 1)/S times as large as these classical ones.", "An element's sites are numbered as they come in the structure.", "The values leave out spin–orbit coupling.", "The remaining notes are on the crystal's structure and ground state.", "r²SCAN can choose the wrong magnetic order, or give one to a crystal that really has none."], "caution": "Some of these results are doubtful; see the notes after them.", "values": {"curie_temperature_K": 247, "mean_field_temperature_K": 535, "curie_weiss_temperature_K": 336, "model_keeps_the_order": true, "magnon_bandwidth_meV": 274, "spin_wave_stiffness_meV_Å2": 722, "exchange_stiffness_pJ_per_m": 2.3, "mean_spins_with_what_they_induce_μB": {"V3": 2.0, "V5": 2.0, "V1": 2.0, "V4": 2.0, "V2": 2.0}, "chief_couplings": [{"pair": "V1–V2", "distance_Å": 3.07, "neighbours": 1, "spins": "parallel", "J_meV": 12.1}, {"pair": "V4–V2", "distance_Å": 3.11, "neighbours": 2, "spins": "parallel", "J_meV": 63.7}, {"pair": "V3–V5", "distance_Å": 3.11, "neighbours": 2, "spins": "parallel", "J_meV": 55.2}, {"pair": "V3–V1", "distance_Å": 3.43, "neighbours": 2, "spins": "opposed", "J_meV": -6.2}, {"pair": "V3–V3", "distance_Å": 3.49, "neighbours": 2, "spins": "parallel", "J_meV": -14.8}, {"pair": "V5–V5", "distance_Å": 3.49, "neighbours": 2, "spins": "parallel", "J_meV": 15.1}, {"pair": "V1–V1", "distance_Å": 3.49, "neighbours": 2, "spins": "parallel", "J_meV": 23.4}, {"pair": "V5–V1", "distance_Å": 3.77, "neighbours": 2, "spins": "opposed", "J_meV": -9.6}, {"pair": "V3–V4", "distance_Å": 4.46, "neighbours": 2, "spins": "opposed", "J_meV": -8.3}, {"pair": "V3–V2", "distance_Å": 4.53, "neighbours": 2, "spins": "opposed", "J_meV": -4.1}]}, "structure": {"cell": {"a": 17.69, "b": 3.495, "c": 8.598, "beta": 105.21}, "sites": [["Tl", "2a", 0, 0, 0], ["V", "2a", 0.1534, 0, 0.4715], ["V", "2a", 0.2067, 0, 0.8414], ["V", "2a", 0.4902, 0, 0.4981], ["V", "2a", 0.7841, 0, 0.1401], ["V", "2a", 0.8462, 0, 0.5097], ["S", "2a", 0.0718, 0, 0.6522], ["S", "2a", 0.2595, 0, 0.3322], ["S", "2a", 0.3328, 0, 0.0032], ["S", "2a", 0.4116, 0, 0.6785], ["S", "2a", 0.58, 0, 0.3169], ["S", "2a", 0.6586, 0, 0.9797], ["S", "2a", 0.7372, 0, 0.6525], ["S", "2a", 0.9214, 0, 0.3272]], "relaxed_in": "r²SCAN", "starting_structure": "a calculated one from the Materials Project"}, "ground_state": {"method": "r²SCAN", "program": "dft", "energy_above_hull_meV_per_atom": 0, "magnetic_order": "ferrimagnetic"}, "notes_on_the_results": {"notes": ["They are fitted to E = −Σ J e·e over pairs of unit vectors, so a positive J favours parallel spins. There are 17 couplings, out to 4.7 Å, which take in those of longer bonds. Of the couplings, 7 are too small to tell from none, and taken as none. The model lacks a coupling between spins two steps apart along a row of neighbours, at 7.0 Å, which no order in a merely doubled cell can show. The fit misses the energies by 2.6 meV per spin, where those energies span 110 meV per spin. With only 8 of the couplings it misses by 5.8, so the others may be standing in for something else, and the results are rough.", "All of one atom's couplings add up to: V3 +118, V5 +160, V1 +90.4, V4 +144, V2 +148 meV. In such a sum each counts as positive where it favours this order. In the model, parallel spins lie 23 meV per spin above this order, with the structure held.", "In the model this order is stable against every small turn, so no spiral, canting or other order lies lower. But the coupling that the model lacks, two steps along a row, can turn such an order into a spiral, and usually lowers the ordering temperature. So a spiral isn't ruled out for the crystal.", "The magnons are from linear spin-wave theory without anisotropy. Their stiffness is the geometric mean of three principal values that run from 370 to 1100 meV Å².", "The remaining notes are on the crystal's structure and ground state.", "The crystal's relaxation began in space group C2/m with 14 atoms in the primitive cell, and didn't keep that symmetry.", "Against the structure on which the magnetic orders were first compared, the lowest one's relaxation shifts atoms by up to 0.13 Å.", "Calculated moments can open a gap as narrow as this crystal's in one that is really a metal, as r²SCAN's do in TaSe₂, though a real gap may also be wider."]}, "run_times": {"this_property": ["r²SCAN single point, 23 runs (spin-polarised): from 13 s (14 atoms, 96 k-points) to 2.1 min (28 atoms, 48 k-points) on 16 vCPUs (AMD EPYC), summing to 15 min.", "UppASD, classical Heisenberg Monte Carlo temperature scan with the model's ground state and spin waves (5 spins and 16 couplings per cell, supercells of some thousands of spins): 21 s on 16 vCPUs (AMD EPYC).", "Together these used 4.0 vCPU-hours."]}}